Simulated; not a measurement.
{"formula": "Rb2Er2HfTe6", "space_group": "C2/m", "property": "band gap", "method": {"name": "HSE06, without phonons or spin–orbit coupling, but for the values that name the coupling", "program": "our DFT code", "known_error": "In our tests on six semiconductors with 4f electrons in the core, HSE06's gap was narrower than the measured one, mostly an edge of absorption, by 0.35 eV on average and by up to 0.6."}, "notes": ["Real 4f levels can lie within the gap, and absorb light below it.", "Coordinates of k are in the reciprocal axes of the conventional cell.", "The remaining notes are on the crystal's structure and ground state.", "Er is calculated as trivalent, with its 4f electrons held in the core, so their moment and levels are left out. Its PAW file is pslibrary's, regenerated with an added f projector that was set by agreement with VASP.", "The ground state's values with spin–orbit coupling are our DFT code's without it, plus the changes that VASP finds in r²SCAN, since our DFT code can't add it with our PAW files that hold 4f electrons in the core."], "caution": "The crystal's structure or ground state is in some doubt; see the notes after the results.", "values": {"band_gap_eV": 1.43, "gap_type": "indirect", "valence_top_at": "Γ", "conduction_bottom_at": "zone-boundary point k = (0, 1, 0)", "least_direct_gap_eV": 2.01, "least_direct_gap_at": "Γ", "band_gap_with_spin_orbit_eV": 1.11, "least_direct_gap_with_spin_orbit_eV": 1.64}, "structure": {"cell": {"a": 7.43, "b": 12.837, "c": 8.996, "beta": 106.72}, "sites": [["Rb", "4g", 0, 0.1711, 0], ["Er", "4h", 0, 0.332, 0.5], ["Hf", "2c", 0, 0, 0.5], ["Te", "4i", 0.2535, 0, 0.3047], ["Te", "8j", 0.2303, 0.1581, 0.6974]], "relaxed_in": "r²SCAN+rVV10", "starting_structure": "a calculated one from the Alexandria database"}, "ground_state": {"method": "r²SCAN+rVV10", "program": "our DFT code", "energy_above_hull_meV_per_atom": 19, "band_gap_eV": 1.09, "band_gap_with_spin_orbit_eV": 0.77, "magnetic_order_without_4f_moments": "none"}, "notes_on_the_results": {"notes": ["The gap with spin–orbit coupling is HSE06's, less the 0.32 eV that the coupling takes from the gap in VASP's r²SCAN on this structure. That is only an estimate, and may be too wide, since VASP's band edges weren't searched for. The least direct gap with it is estimated in the same way. The coupling can't be added in our DFT code, since our PAW files with 4f electrons in the core are only scalar-relativistic.", "The remaining notes are on the crystal's structure and ground state.", "The ground state's band edges weren't searched for again with spin–orbit coupling, so its gap with that may be too wide."]}, "run_times": {"this_property": ["Our DFT code, HSE06 single point with band energies (11 atoms, 45 k-points, bands at 6 k-points): 2.9 min on 32 vCPUs (Intel Xeon)."]}}